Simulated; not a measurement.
{"formula": "YSc2InC", "space_group": "P4/mmm", "property": "electric field gradients and quadrupole couplings", "method": {"name": "r²SCAN", "program": "dft", "known_error": "In our tests on 74 crystals, 83 quadrupole couplings of various elements lay typically 10% from the measured ones, and within 25% four times in five, though small ones can be far off."}, "notes": ["The gradients are for atoms at rest. Vzz is the tensor's principal value of largest size. A coupling is the size of eQVzz/h, for the isotope's tabulated quadrupole moment Q (Stone, IAEA, INDC(NDS)-0833, 2021).", "Spin–orbit coupling is left out, which can move the gradients at and beside In. In our tests it moved some heavy elements' by next to nothing, and Bi's in Bi₂Se₃ by over half."], "caution": "Some of these results are doubtful; see the notes after them.", "structure": {"cell": {"a": 4.587, "c": 4.862}, "sites": [["Y", "1a", 0, 0, 0], ["Sc", "2e", 0, 0.5, 0.5], ["In", "1c", 0.5, 0.5, 0], ["C", "1b", 0, 0, 0.5]], "relaxed_in": "r²SCAN", "starting_structure": "a calculated one from the Alexandria database"}, "values": {"sites": {"Y": {"Vzz_1e21_V_per_m2": -18.4, "asymmetry": 0.0}, "Sc": {"Vzz_1e21_V_per_m2": -10.7, "asymmetry": 0.02, "isotope": "45Sc", "quadrupole_coupling_size_MHz": 56.9, "highest_NQR_line_MHz": 12.2}, "In": {"Vzz_1e21_V_per_m2": 4.37, "asymmetry": 0.0, "Vzz_axis": "along c", "isotope": "115In", "quadrupole_coupling_size_MHz": 81.7, "highest_NQR_line_MHz": 13.6}, "C": {"Vzz_1e21_V_per_m2": 0.02}}}, "ground_state": {"method": "r²SCAN", "program": "dft", "energy_above_hull_meV_per_atom": 27, "magnetic_order": "none"}, "notes_on_the_results": {"notes": ["By Löwdin's projections, In's p orbital along the axis of Vzz holds 0.99 electrons, and the two across it 0.98 each on average. These counts move charge from anions to cations, so they compare only between sites with like neighbours, and to about 0.03 electron. In our tests an imbalance of under 0.2 electron followed the gradient poorly.", "At Y, Sc and C, a coarser mesh of k-points may change the gradient by up to a quarter, or by 0.04 × 10²¹ V/m² where it is small.", "At C the asymmetry comes out as 0.00. Only Vzz is given as a value, and it shows only that the gradient is near zero, since in a metal so small a one may be mostly the k-mesh's noise.", "The remaining notes are on the crystal's structure and ground state.", "The ground state's bands, in r²SCAN, touch or overlap only slightly, and that functional can close a real gap."]}, "run_times": {"this_property": ["r²SCAN single point with electric field gradients, 2 runs (5 atoms): 13 s (1,764 k-points) and 21 s (3,718 k-points) on 4 vCPUs (AMD EPYC).", "r²SCAN single point (5 atoms, 864 k-points): 11 s on 4 vCPUs (AMD EPYC).", "Together these used 3.0 vCPU-minutes."]}}